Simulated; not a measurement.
{"formula": "Cu3Au", "space_group": "Pm-3m", "property": "the elastic constants, and the bulk, shear and Young's moduli", "method": {"name": "small strains, starting from the crystal as relaxed in r²SCAN", "program": "our DFT code", "run_in": "r²SCAN", "as_run": ["Our DFT code strained the relaxed crystal, in r²SCAN."], "in_general": "The cell is strained slightly along each independent direction, its atoms are relaxed, and the elastic constants are read from the stresses, in the ground state's own method and magnetic order. The moduli are Hill's means for a dense polycrystal at 0 K. They say how a perfect crystal gives at first, and nothing of when it yields or breaks. Our DFT code, VASP or ABINIT gives the forces and stresses, and our own scripts fit the constants to them. Outside our DFT code they also relax the atoms, and they correct VASP's stress for its cutoff."}, "notes": ["Our DFT code strained the relaxed crystal, in r²SCAN."], "values": {"bulk_modulus_in_GPa": 161, "shear_modulus_in_GPa": 52, "Young's_modulus_in_GPa": 140}, "structure": {"cell": {"a": 3.734}, "sites": [["Cu", "3c", 0, 0.5, 0.5], ["Au", "1a", 0, 0, 0]], "relaxed_in": "r²SCAN", "starting_structure": "a measured one from the Crystallography Open Database"}, "notes_on_the_results": {"notes": ["Elastic constants in GPa (atoms relaxed under strains of about 2%): C₁₁ = 201, C₁₂ = 141, C₄₄ = 74.0.", "A polycrystal, by Hill's mean: bulk modulus 161 GPa, shear modulus 51.5 GPa, Young's modulus 140 GPa, Poisson's ratio 0.36."]}, "run_times": {"this_calculation": ["Our DFT code, r²SCAN relaxation in a fixed cell for the elastic constants, 2 runs (4 atoms, 20×20×20 k-mesh, 1 step): 18 to 31 s each on 16 vCPUs (AMD EPYC)."]}}